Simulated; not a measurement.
{"formula": "ZrNiIr2", "space_group": "P4/mmm", "property": "Bader charges", "method": {"name": "r²SCAN, with Bader's analysis of the density", "program": "our DFT code", "known_error": "In our tests on over 100 crystals, our DFT code's and VASP's mean charges of an element differed by 0.01 e in the median, and by about 0.3 e at most, in perchlorates, where our DFT code's match a calculation with all the electrons."}, "notes": ["A Bader charge is not an oxidation state: in a salt it's usually smaller, and in an alloy it also counts how the atoms share the space.", "Our own script averages the atoms' charges, and gives any maximum of the density on a bond between two like atoms of a non-metal or metalloid to those atoms.", "Electrons between the atoms, as in an electride, count as an atom's unless the density has a maximum there.", "The values leave out spin–orbit coupling."], "values": {"mean_charges_e": {"Zr": 1.79, "Ni": -0.06, "Ir": -0.87}, "mean_basin_volumes_Å3": {"Zr": 11.2, "Ni": 11.6, "Ir": 18.1}}, "structure": {"cell": {"a": 3.929, "c": 3.812}, "sites": [["Zr", "1a", 0, 0, 0], ["Ni", "1c", 0.5, 0.5, 0], ["Ir", "2e", 0, 0.5, 0.5]], "relaxed_in": "r²SCAN", "starting_structure": "a calculated one from the Alexandria database"}, "ground_state": {"method": "r²SCAN", "program": "our DFT code", "energy_above_hull_meV_per_atom": 19, "magnetic_order": "none"}, "run_times": {"this_property": ["Our DFT code, r²SCAN single point with Bader charges (4 atoms, 3,528 k-points): 22 s on 4 vCPUs (AMD EPYC)."]}}